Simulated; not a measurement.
{"formula": "Tl3Y2SbSe6", "space_group": "C2/m", "property": "orbital make-up of the electronic states", "method": {"name": "r²SCAN+rVV10, with Löwdin's projections of the states", "program": "our DFT code", "known_error": "In our tests on 61 crystals, our DFT code and VASP agreed within 0.05 eV on a centre and 1 point on a share nine times in ten, but another choice of orbitals often changes a share by 10 to 60% of itself, and typically moves a centre by 0.1 eV, or by 0.3 for an early metal's d and 0.7 for a metal's p."}, "notes": ["Our DFT code projects the states on free atoms' orbitals, made orthogonal by Löwdin's method, and our own script averages over energy, so counts and shares are approximate.", "A shell's centre is the mean energy of the middle 80% of its filled states, over all its element's atoms, and its marks are the means around their 10% and 90% points. Its count includes its share of the bonds, so a formally empty shell has one too.", "Energies are from the valence-band top, and states are counted down to −17 eV. A shell may have gaps between its marks, so its centre is a mean and needn't be a level. Weight in a distant band can pull a mark far out, and the centre too.", "The shares of the highest filled and the lowest empty state are means over any states that are degenerate with them. Those within 0.3 eV can differ, since a flatter band nearby can outweigh that state.", "The rest of the states lies in shells that aren't named, such as most elements' outer s, or in no orbital, as between the atoms. Most metals' empty p shells aren't projected on, so their neighbours' counts and shares take in part of that weight.", "The d shell of Y is wide enough to take in part of the neighbours' states, so its weight in the filled states can be too high.", "These states are calculated without spin–orbit coupling, which would split Sb 5p, Se 4p and Tl 6p.", "The remaining notes are on the crystal's structure and ground state.", "Without spin–orbit coupling, a narrow gap in r²SCAN+rVV10 of a compound of Sb, Te, Hg or Tl can be too wide as well as too narrow.", "With spin–orbit coupling a gap in r²SCAN+rVV10 is usually too narrow, so it needn't be nearer the real one than the gap without."], "values": {"filled_shells": {"Tl 6s": {"electrons_per_atom": 1.9, "centre_eV": -4.91, "lower_mark_eV": -6.3, "upper_mark_eV": -1.3}, "Tl 6p": {"electrons_per_atom": 1.0, "centre_eV": null, "lower_mark_eV": null, "upper_mark_eV": -1.8}, "Y 4d": {"electrons_per_atom": 1.8, "centre_eV": null, "lower_mark_eV": null, "upper_mark_eV": -1.2}, "Sb 5s": {"electrons_per_atom": 1.9, "centre_eV": -8.42, "lower_mark_eV": -12.8, "upper_mark_eV": -1.0}, "Sb 5p": {"electrons_per_atom": 2.3, "centre_eV": null, "lower_mark_eV": null, "upper_mark_eV": -2.7}, "Se 4p": {"electrons_per_atom": 4.6, "centre_eV": -2.63, "lower_mark_eV": -4.9, "upper_mark_eV": -1.3}}, "shares_within_0.3_eV_of_the_valence_band_top_percent": {"Se 4p": 71, "Tl 6s": 20, "Y 4d": 3, "Sb 5p": 2, "Tl 6p": 1, "Sb 5s": 1, "the rest": 2}, "shares_within_0.3_eV_of_the_conduction_band_bottom_percent": {"Tl 6p": 48, "Sb 5p": 24, "Se 4p": 8, "Y 4d": 6, "Tl 6s": 1, "the rest": 13}, "shares_of_the_highest_filled_state_percent": {"Se 4p": 74, "Tl 6s": 20, "Sb 5p": 2, "Tl 6p": 1, "the rest": 2}, "shares_of_the_lowest_empty_state_percent": {"Tl 6p": 50, "Sb 5p": 26, "Se 4p": 5, "Y 4d": 4, "the rest": 15}}, "structure": {"cell": {"a": 7.192, "b": 12.465, "c": 7.997, "beta": 107.43}, "sites": [["Tl", "2a", 0, 0, 0], ["Tl", "4g", 0, 0.3321, 0], ["Y", "4h", 0, 0.1666, 0.5], ["Sb", "2d", 0, 0.5, 0.5], ["Se", "4i", 0.2354, 0, 0.7081], ["Se", "8j", 0.2358, 0.333, 0.7067]], "relaxed_in": "r²SCAN+rVV10", "starting_structure": "a calculated one from the Alexandria database"}, "ground_state": {"method": "r²SCAN+rVV10", "program": "our DFT code", "energy_above_hull_meV_per_atom": 3, "magnetic_order": "none"}, "notes_on_the_results": {"notes": ["Part of Tl 6p lies far down, among the s bands, which pull its lower mark down to −13.0 eV, and can pull its centre too, which comes out at −4.89 eV, so neither is given as a value.", "Part of Y 4d lies far down, among the s bands, which pull its lower mark down to −11.9 eV, and can pull its centre too, which comes out at −3.58 eV, so neither is given as a value.", "Part of Sb 5p lies far down, among the s bands, which pull its lower mark down to −11.1 eV, and can pull its centre too, which comes out at −4.55 eV, so neither is given as a value."]}, "run_times": {"this_property": ["Our DFT code, r²SCAN+rVV10 single point with density of states (12 atoms, 4×4×4 k-mesh, 648-point k-mesh for the density of states): 36 s on 16 vCPUs (AMD EPYC)."]}}